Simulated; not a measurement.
{"title": "Ligand exchange on a hydrogen-ended face, on Ge(111), with one H on each top Ge atom: InMe₃ binds at Ge–H and loses Me as CH₄", "sort": "ligand exchange on a hydrogen-ended face", "process": "Steps of this sort occur in a precursor's half-cycle of atomic layer deposition. These molecules and this surface are one of many combinations that were calculated for comparison, and need not be a working process.", "equation": "Ge–H* + InMe₃ → Ge–InMe₂* + CH₄", "notation": "A star marks what is bound to the surface. Me is methyl.", "surface": "Ge(111), with one H on each top Ge atom", "molecules": ["InMe₃, trimethylindium (TMIn)", "CH₄, methane"], "series": [{"series": "on several surfaces: InMe₃ binds at X–H and loses Me as CH₄", "what_changes": "the surface", "here": "Ge(111), with one H on each top Ge atom"}, {"series": "on Ge(111), with one H on each top Ge atom: MMe₃ binds at Ge–H and loses Me as CH₄", "what_changes": "the central atom M", "here": "In"}], "method": {"slab": "The slab was cut from the bulk crystal, with 3 bilayers and an H-capped back. The lowest bilayer and its H are held. The cell has r²SCAN+rVV10's own lattice constants. For this record DFT relaxed all but the 27 held atoms of the slab's 72 (Ge₅₄H₁₈), in a periodic cell of 12.00 by 12.00 Å at 120° (1.25 nm²) that is 27.5 Å high.", "dft": "Plane-wave PAW DFT in our DFT code, with a cutoff of 510 eV (around which the plane waves fade out), a 2×2 mesh of k-points shifted from Γ by 0.5 and 0.5 of a step, Gaussian smearing of 0.01 eV and a dipole correction. Each gas is one molecule in a box, at the same cutoff. Structures were converged on r²SCAN+rVV10's own forces, to 0.03 eV/Å unless a doubt says otherwise, by our optimiser, in which a learned potential only chooses the next point. Each energy is then a single point with a search for lower electronic states, magnetic ones included. The values in HSE06-D3(BJ), rev-vdW-DF2, RPBE and ωB97M-V are such single points on r²SCAN+rVV10's structures, and not those methods' own minima or saddles. RPBE has no dispersion term, so can put a state that dispersion binds, as it does a large adsorbed molecule, far too high. The values on a finer k-mesh are single points on the same structures. VASP 6.6.1 repeated r²SCAN+rVV10's single points, with its own PAW datasets and a cutoff of 600 eV.", "search": "Paths were searched with the potential PET-MAD (PET-MAD-S 1.6, learned from r²SCAN without spin), with D3(BJ) added. From 2 choices of reacting atoms it relaxed 224 poses with the bonds half made, tried to climb from 32 of them to saddles, and drove the bonds from 20 other starts, and found 20 paths, repeats included. A second learned potential made 149 further searches for saddles and relaxed 200 poses of the adsorbed gas. 3 of the lowest paths were then tried in DFT. The record gives one that runs downhill from the gas if there is one, and otherwise the lowest, preferring those without side reactions. Each saddle has a negative curvature in DFT, and was followed down on both sides. A lower path, or another reaction altogether, may exist. Any barrier between the gas and the path's start wasn't searched for in DFT.", "clusters": "A value “on a cluster” is the slab's in ωB97M-V, plus the named method's less ωB97M-V's on C3H19Ge4In, which is cut from each structure around the reacting atoms, with H on its 9 cut bonds. A gas is its own cluster. Those runs are our DFT code's, all-electron and scalar-relativistic, with the functionals in x2c-TZVPPall with added diffuse functions, and with no counterpoise correction. CCSD(T) is on restricted Hartree–Fock orbitals, with a frozen core and frozen natural orbitals, in x2c-TZVPPall, and MP2 adds the step to x2c-QZVPPall with diffuse functions, without extrapolating. Whatever the cluster leaves out, such as most of a molecule's binding by dispersion, stays the hybrid's. As a test of the cut, the change from r²SCAN+rVV10 to ωB97M-V in the barrier differs by 0.00 eV between cluster and slab, or 0% of that value.", "zero_point_terms": "They are harmonic, from the vibrations of 18 atoms at and around the reacting bonds, with all the others held. Each is for r²SCAN+rVV10's own states, and needn't suit a method whose value is between others.", "warnings": "The optimiser's points go through the program's interface for dynamics, which can warn of a trajectory's energy whenever the search jumps to an unrelated structure. A real change of electronic state at a given structure shows against its single point, and is then listed as a doubt."}, "known_errors": ["This sort of step hasn't been checked against measurements. Where 17 of our saddles' energies from the gas were set against experiments, mostly for small molecules on silicon and metals, r²SCAN+rVV10 was off by 0.38 eV on average (70% of their mean size), and too low in 16. On the same structures the error was 0.30 eV (55%) in rev-vdW-DF2, 0.28 eV (51%) in RPBE.", "In 97 random steps of this kind, searched with one potential, a second search with twice the tries found a path more than 0.1 eV lower, or one with no barrier, in 16, where barriers averaged 0.9 eV. Three slower ones hadn't ended, and neither search can find a mechanism that wasn't among its routes.", "On our structures, mostly of non-metals, VASP's single points repeated 133 of r²SCAN+rVV10's barriers to 0.008 eV on average (1% of their mean size), and 159 reaction energies to 0.012 eV (1%). A finer k-mesh moved such values by under 0.01 eV on average (under 1%), and by 0.17 eV at most.", "Energies are electronic ones, extrapolated to no smearing, with no zero-point, thermal or entropy terms and no spin–orbit coupling. They hold for this slab and coverage, and the slab's size wasn't varied for this case."], "reacting_bonds": {"site_and_mechanism": "at a GeH bonded to three Ge, with that group's own hydrogen", "bonds_to_form": ["H67–C74", "In73–Ge49"], "bonds_to_break": ["Ge49–H67", "In73–C74"]}, "outcome": "One saddle was found on the path.", "values": [{"quantity": "barrier", "definition": "The energy of the saddle less that of the path's start.", "eV": {"r²SCAN+rVV10": 0.89, "CCSD(T) on a cluster": 1.14, "HSE06-D3(BJ)": 0.96, "rev-vdW-DF2": 0.85, "RPBE": 1.1, "ωB97M-V": 1.2, "r²SCAN+rVV10 on a finer k-mesh": 0.89, "r²SCAN+rVV10 in VASP": 0.87}, "agreement": "The slab's 4 methods with dispersion span 0.35 eV, or 39% of r²SCAN+rVV10's value.", "zero_point_term_to_add_eV": {"r²SCAN+rVV10": -0.01}}, {"quantity": "saddle's energy from the gas", "definition": "The energy of the saddle less that of the reactants apart. It's negative where the saddle lies below the gas's level.", "eV": {"r²SCAN+rVV10": 0.46, "CCSD(T) on a cluster": 0.68, "HSE06-D3(BJ)": 0.38, "rev-vdW-DF2": 0.45, "RPBE": 1.27, "ωB97M-V": 0.76, "r²SCAN+rVV10 on a finer k-mesh": 0.46, "r²SCAN+rVV10 in VASP": 0.43}, "agreement": "The slab's 4 methods with dispersion agree on the sign, and span 0.38 eV, or 83% of r²SCAN+rVV10's value. RPBE, without dispersion, has the same sign as r²SCAN+rVV10.", "zero_point_term_to_add_eV": {"r²SCAN+rVV10": 0.01}}, {"quantity": "reverse barrier", "definition": "The energy of the saddle less that of the path's end.", "eV": {"r²SCAN+rVV10": 2.09, "CCSD(T) on a cluster": 2.32, "HSE06-D3(BJ)": 2.16, "rev-vdW-DF2": 2.02, "RPBE": 2.2, "ωB97M-V": 2.35, "r²SCAN+rVV10 on a finer k-mesh": 2.09, "r²SCAN+rVV10 in VASP": 2.09}, "agreement": "The slab's 4 methods with dispersion span 0.33 eV, or 16% of r²SCAN+rVV10's value.", "zero_point_term_to_add_eV": {"r²SCAN+rVV10": -0.14}}, {"quantity": "largest rise", "definition": "Each method's own largest rise from one state to a later one, between the reactants and the products, among the states that it calculated. In r²SCAN+rVV10 it's from the path's start to the saddle.", "eV": {"r²SCAN+rVV10": 0.89, "CCSD(T) on a cluster": 1.14, "HSE06-D3(BJ)": 0.96, "rev-vdW-DF2": 0.85, "RPBE": 1.27, "ωB97M-V": 1.2, "r²SCAN+rVV10 on a finer k-mesh": 0.89, "r²SCAN+rVV10 in VASP": 0.87}, "agreement": "The slab's 4 methods with dispersion span 0.35 eV, or 39% of r²SCAN+rVV10's value.", "zero_point_term_to_add_eV": {"r²SCAN+rVV10": -0.01}}, {"quantity": "adsorption energy", "definition": "The energy of the path's start less that of the reactants apart. It's negative where the gas binds, before it reacts. Only places near the reacting sites were searched.", "eV": {"r²SCAN+rVV10": -0.43, "CCSD(T) on a cluster": -0.46, "HSE06-D3(BJ)": -0.58, "rev-vdW-DF2": -0.4, "RPBE": 0.17, "ωB97M-V": -0.44, "r²SCAN+rVV10 on a finer k-mesh": -0.43, "r²SCAN+rVV10 in VASP": -0.44}, "agreement": "The slab's 4 methods with dispersion agree on the sign, and span 0.18 eV, or 42% of r²SCAN+rVV10's value. RPBE, without dispersion, has the opposite sign to r²SCAN+rVV10.", "zero_point_term_to_add_eV": {"r²SCAN+rVV10": 0.02}}, {"quantity": "reaction energy", "definition": "The energy of the products apart less that of the reactants apart. It's negative where the step releases energy. The surface after was relaxed from this path's end, and may not be in its lowest form.", "eV": {"r²SCAN+rVV10": -1.44, "CCSD(T) on a cluster": -1.45, "HSE06-D3(BJ)": -1.6, "rev-vdW-DF2": -1.43, "RPBE": -1.09, "ωB97M-V": -1.38, "r²SCAN+rVV10 on a finer k-mesh": -1.44, "r²SCAN+rVV10 in VASP": -1.46}, "agreement": "The slab's 4 methods with dispersion agree on the sign, and span 0.22 eV, or 15% of r²SCAN+rVV10's value. RPBE, without dispersion, has the same sign as r²SCAN+rVV10.", "zero_point_term_to_add_eV": {"r²SCAN+rVV10": 0.1}}, {"quantity": "reaction energy before anything leaves", "definition": "The energy of the path's end less that of the reactants apart.", "eV": {"r²SCAN+rVV10": -1.64, "CCSD(T) on a cluster": -1.64, "HSE06-D3(BJ)": -1.78, "rev-vdW-DF2": -1.57, "RPBE": -0.93, "ωB97M-V": -1.59, "r²SCAN+rVV10 on a finer k-mesh": -1.64, "r²SCAN+rVV10 in VASP": -1.66}, "agreement": "The slab's 4 methods with dispersion agree on the sign, and span 0.21 eV, or 13% of r²SCAN+rVV10's value. RPBE, without dispersion, has the same sign as r²SCAN+rVV10.", "zero_point_term_to_add_eV": {"r²SCAN+rVV10": 0.15}}, {"quantity": "desorption energy of what leaves", "definition": "The energy of the products apart less that of the path's end. It includes the surface's relaxation afterwards, and no barrier to it was searched for.", "eV": {"r²SCAN+rVV10": 0.2, "CCSD(T) on a cluster": 0.19, "HSE06-D3(BJ)": 0.18, "rev-vdW-DF2": 0.14, "RPBE": -0.16, "ωB97M-V": 0.2, "r²SCAN+rVV10 on a finer k-mesh": 0.2, "r²SCAN+rVV10 in VASP": 0.2}, "agreement": "The slab's 4 methods with dispersion agree on the sign, and span 0.06 eV, or 30% of r²SCAN+rVV10's value. RPBE, without dispersion, has the opposite sign to r²SCAN+rVV10.", "zero_point_term_to_add_eV": {"r²SCAN+rVV10": -0.05}}], "rate_constants": {"about": "log₁₀ of rates in s⁻¹ over one saddle at one site, by harmonic transition-state theory. Each takes its method's energies, and r²SCAN+rVV10's quantum vibrations of the atoms that the zero-point terms cover, with those under 50 cm⁻¹ raised to that. The spread is that of the methods with dispersion. It isn't the whole error, since tunnelling, other paths, anharmonic motion and the other atoms' entropy are left out. None is given where a barrier is too low for the theory, or from a molecule that the method binds by under 3kT. They haven't been checked against measurements, and aren't rates of growth or etching.", "tables": [{"of": "From the gas over the saddle. It's for a free site and an ideal gas at 1 Torr, and holds while adsorbed molecules mostly desorb again. None is given where they would mostly fill the site.", "rates": [{"celsius": 100, "log10_per_second": {"r²SCAN+rVV10": -6.8, "CCSD(T) on a cluster": -9.8, "HSE06-D3(BJ)": -5.8, "rev-vdW-DF2": -6.8, "RPBE": -17.8, "ωB97M-V": -10.9}, "spread_in_decades": 5.1}, {"celsius": 200, "log10_per_second": {"r²SCAN+rVV10": -5.4, "CCSD(T) on a cluster": -7.7, "HSE06-D3(BJ)": -4.6, "rev-vdW-DF2": -5.3, "RPBE": -14.0, "ωB97M-V": -8.6}, "spread_in_decades": 4.0}, {"celsius": 300, "log10_per_second": {"r²SCAN+rVV10": -4.4, "CCSD(T) on a cluster": -6.4, "HSE06-D3(BJ)": -3.7, "rev-vdW-DF2": -4.4, "RPBE": -11.5, "ωB97M-V": -7.1}, "spread_in_decades": 3.4}, {"celsius": 400, "log10_per_second": {"r²SCAN+rVV10": -3.7, "CCSD(T) on a cluster": -5.4, "HSE06-D3(BJ)": -3.1, "rev-vdW-DF2": -3.7, "RPBE": -9.8, "ωB97M-V": -6.0}, "spread_in_decades": 2.9}]}, {"of": "From the path's start over the saddle. The molecule can desorb instead, so this doesn't rank gases by how readily they react.", "rates": [{"celsius": 100, "log10_per_second": {"r²SCAN+rVV10": 0.3, "CCSD(T) on a cluster": -3.2, "HSE06-D3(BJ)": -0.8, "rev-vdW-DF2": 0.7, "RPBE": null, "ωB97M-V": -4.0}, "spread_in_decades": 4.7}, {"celsius": 200, "log10_per_second": {"r²SCAN+rVV10": 2.8, "CCSD(T) on a cluster": 0.1, "HSE06-D3(BJ)": 1.9, "rev-vdW-DF2": 3.1, "RPBE": null, "ωB97M-V": -0.6}, "spread_in_decades": 3.7}, {"celsius": 300, "log10_per_second": {"r²SCAN+rVV10": 4.4, "CCSD(T) on a cluster": 2.2, "HSE06-D3(BJ)": 3.7, "rev-vdW-DF2": 4.7, "RPBE": null, "ωB97M-V": 1.6}, "spread_in_decades": 3.1}, {"celsius": 400, "log10_per_second": {"r²SCAN+rVV10": 5.5, "CCSD(T) on a cluster": 3.6, "HSE06-D3(BJ)": 5.0, "rev-vdW-DF2": 5.8, "RPBE": null, "ωB97M-V": 3.2}, "spread_in_decades": 2.6}]}, {"of": "Backwards from the path's end over the saddle. The molecule can desorb instead, so this doesn't rank gases by how readily they react.", "rates": [{"celsius": 100, "log10_per_second": {"r²SCAN+rVV10": -14.7, "CCSD(T) on a cluster": -17.8, "HSE06-D3(BJ)": -15.7, "rev-vdW-DF2": null, "RPBE": null, "ωB97M-V": -18.2}}, {"celsius": 200, "log10_per_second": {"r²SCAN+rVV10": -9.2, "CCSD(T) on a cluster": -11.6, "HSE06-D3(BJ)": -9.9, "rev-vdW-DF2": null, "RPBE": null, "ωB97M-V": -11.9}}, {"celsius": 300, "log10_per_second": {"r²SCAN+rVV10": null, "CCSD(T) on a cluster": null, "HSE06-D3(BJ)": null, "rev-vdW-DF2": null, "RPBE": null, "ωB97M-V": -7.8}}]}]}, "notes": ["A separate search over sites and conformers found no product of this equation alone that lies more than 0.05 eV below this path's."], "states": {"about": "All of these are r²SCAN+rVV10's, unless a key names another method. An atom's number is its place in the cell, and a bonded neighbour is any atom within about 1.3 times the sum of the covalent radii, which at a saddle can be a mere contact. Energies count from the surface before the step, with any arriving gas far away. An imaginary wavenumber is from DFT's curvature along a direction that the optimiser's model gave, so its size is a lower limit. Stiff vibrations are the harmonic ones above 1300 cm⁻¹, of the atoms around the reacting bonds alone. Bader's charges are left out where their basins were doubtful, and on a slab with covalent bonds between like atoms, where their signs can mislead. Löwdin's are on another scale, and are too positive by the electrons that their orbitals miss, as their mean shows. A slab's gap and edges are those of the whole thin slab at its k-points, surface states and underside included, so they aren't the material's own. Those points omit Γ, so they can overstate even the slab's gap, and serve only to compare states. Where a molecule has no bound empty level, its LUMO is a state of its box. The dipole is the whole cell's, and is positive where its positive end is on top.", "in_order": [{"state": "the surface before the step", "is": "a minimum", "lengths_Å": {"Ge49–H67": 1.54}, "stiff_vibrations_per_cm": [2040], "bonded_neighbours_Å": {"Ge49": "H67 1.54, Ge43 2.44, Ge42 2.44, Ge40 2.44", "H67": "Ge49 1.54"}, "loewdin_charges_e": {"Ge49": 0.1, "H67": -0.02, "mean of all atoms": 0.03}, "gap_eV": {"r²SCAN+rVV10": 1.48, "HSE06-D3(BJ)": 1.82}, "band_edges_from_the_vacuum_eV": {"r²SCAN+rVV10": {"highest_filled": -4.68, "lowest_empty": -3.2}, "HSE06-D3(BJ)": {"highest_filled": -4.85, "lowest_empty": -3.02}}, "dipole_e_Å": 0.01}, {"state": "the arriving gas", "is": "a molecule of InC₃H₉", "lengths_Å": {"In73–C74": 2.17}, "bonded_neighbours_Å": {"In73": "C74 2.17, C78 2.17, C82 2.17", "C74": "H77 1.09, H76 1.09, H75 1.09, In73 2.17"}, "loewdin_charges_e": {"In73": 1.01, "C74": -0.81, "mean of all atoms": 0.03}, "homo_lumo_gap_eV": {"r²SCAN+rVV10": 4.75, "HSE06-D3(BJ)": 5.39}}, {"state": "the path's start", "is": "a minimum", "energy_eV": -0.43, "lengths_Å": {"H67–C74": 3.2, "In73–Ge49": 3.8, "Ge49–H67": 1.56, "In73–C74": 2.18}, "bonded_neighbours_Å": {"Ge49": "H67 1.56, Ge42 2.44, Ge43 2.44, Ge40 2.44", "H67": "Ge49 1.56", "In73": "C78 2.17, C82 2.18, C74 2.18", "C74": "H77 1.09, H75 1.09, H76 1.09, In73 2.18"}, "loewdin_charges_e": {"Ge49": 0.14, "H67": -0.08, "In73": 0.92, "C74": -0.8, "mean of all atoms": 0.03}, "gap_eV": {"r²SCAN+rVV10": 1.48, "HSE06-D3(BJ)": 1.82}, "dipole_e_Å": -0.13}, {"state": "the saddle", "is": "a saddle", "energy_eV": 0.46, "lengths_Å": {"H67–C74": 1.65, "In73–Ge49": 3.09, "Ge49–H67": 1.83, "In73–C74": 2.36}, "angles_deg": {"Ge49–H67–C74": 169, "In73–C74–H67": 55, "H67–Ge49–In73": 37, "C74–In73–Ge49": 78}, "imaginary_wavenumber_per_cm": 1033, "bonded_neighbours_Å": {"Ge49": "H67 1.83, Ge40 2.45, Ge42 2.46, Ge43 2.46, In73 3.09", "H67": "Ge49 1.83, In73 1.95", "In73": "H67 1.95, C82 2.14, C78 2.14, C74 2.36, Ge49 3.09", "C74": "H77 1.09, H75 1.09, H76 1.10, In73 2.36"}, "loewdin_charges_e": {"Ge49": -0.07, "H67": 0.1, "In73": 0.89, "C74": -0.74, "mean of all atoms": 0.03}, "gap_eV": {"r²SCAN+rVV10": 1.46, "HSE06-D3(BJ)": 1.81}, "dipole_e_Å": 0.33}, {"state": "the path's end", "is": "a minimum", "energy_eV": -1.64, "lengths_Å": {"H67–C74": 1.09, "In73–Ge49": 2.64, "Ge49–H67": 3.67, "In73–C74": 3.13}, "bonded_neighbours_Å": {"Ge49": "Ge42 2.45, Ge40 2.45, Ge43 2.45, In73 2.64", "H67": "C74 1.09", "In73": "C82 2.17, C78 2.17, Ge49 2.64", "C74": "H75 1.09, H76 1.09, H77 1.09, H67 1.09"}, "loewdin_charges_e": {"Ge49": -0.12, "H67": 0.19, "In73": 0.78, "C74": -0.64, "mean of all atoms": 0.03}, "gap_eV": {"r²SCAN+rVV10": 1.46, "HSE06-D3(BJ)": 1.81}, "dipole_e_Å": 0.28}, {"state": "the surface after the step", "is": "a minimum", "lengths_Å": {"In73–Ge49": 2.63}, "bonded_neighbours_Å": {"Ge49": "Ge40 2.45, Ge43 2.45, Ge42 2.45, In73 2.63", "In73": "C82 2.16, C78 2.16, Ge49 2.63"}, "loewdin_charges_e": {"Ge49": -0.12, "In73": 0.8, "mean of all atoms": 0.03}, "gap_eV": {"r²SCAN+rVV10": 1.47, "HSE06-D3(BJ)": 1.81}, "band_edges_from_the_vacuum_eV": {"r²SCAN+rVV10": {"highest_filled": -4.39, "lowest_empty": -2.92}, "HSE06-D3(BJ)": {"highest_filled": -4.57, "lowest_empty": -2.76}}, "dipole_e_Å": 0.21}, {"state": "the leaving gas", "is": "a molecule of CH₄", "lengths_Å": {"H67–C74": 1.09}, "bonded_neighbours_Å": {"H67": "C74 1.09", "C74": "H76 1.09, H75 1.09, H77 1.09, H67 1.09"}, "loewdin_charges_e": {"H67": 0.21, "C74": -0.65, "mean of all atoms": 0.04}, "homo_lumo_gap_eV": {"r²SCAN+rVV10": 9.74, "HSE06-D3(BJ)": 10.18}}]}, "structures": {"about": "Positions in Å of the reacting groups and the atoms that hold them, with the vacuum along +z. The slab is periodic in its plane, so two bonded atoms may be printed a cell apart. The minima and saddles are r²SCAN+rVV10's.", "the path's start": "Ge40 -6.01 8.09 14.05; Ge42 -3.99 4.60 14.06; Ge43 -1.98 8.09 14.05; Ge49 -3.99 6.92 14.77; H67 -3.99 6.93 16.33; In73 -3.97 6.86 18.57; C74 -2.39 8.36 18.72; H75 -1.71 8.27 17.87; H76 -1.81 8.19 19.63; H77 -2.80 9.37 18.74; C78 -6.05 7.45 18.67; H79 -6.26 8.26 17.96; H80 -6.28 7.83 19.67; H81 -6.72 6.62 18.46; C82 -3.44 4.75 18.65; H83 -3.96 4.19 17.87; H84 -2.37 4.59 18.54; H85 -3.76 4.33 19.61", "the saddle": "Ge40 -5.97 8.06 14.08; Ge42 -3.99 4.64 14.09; Ge43 -2.02 8.06 14.07; Ge49 -4.00 6.93 15.00; H67 -3.48 7.38 16.69; In73 -4.62 6.47 17.99; C74 -2.84 8.03 18.07; H75 -1.87 7.89 17.60; H76 -2.70 7.86 19.15; H77 -3.19 9.04 17.91; C78 -6.31 7.72 18.43; H79 -6.47 8.42 17.61; H80 -6.07 8.28 19.33; H81 -7.21 7.13 18.59; C82 -3.79 4.54 18.42; H83 -4.17 3.78 17.73; H84 -2.70 4.60 18.33; H85 -4.05 4.26 19.44", "the path's end": "Ge40 -5.96 8.06 14.06; Ge42 -3.98 4.65 14.04; Ge43 -2.02 8.07 14.08; Ge49 -4.00 6.92 14.96; H67 -1.93 8.17 17.73; In73 -4.28 6.61 17.57; C74 -2.18 8.67 18.67; H75 -1.38 9.37 18.88; H76 -2.26 7.95 19.48; H77 -3.11 9.23 18.56; C78 -5.87 7.67 18.58; H79 -6.28 8.47 17.96; H80 -5.50 8.09 19.51; H81 -6.67 6.97 18.81; C82 -3.07 5.12 18.59; H83 -3.44 4.13 18.34; H84 -2.03 5.19 18.27; H85 -3.14 5.27 19.66"}, "run_times": ["search for the step's paths with the learned potential PET-MAD and D3(BJ) (85 atoms): 1,663 s on 16 vCPUs (AMD EPYC).", "first guesses at the step's saddles with the learned potential PET-MAD and D3(BJ) (85 atoms): 295 s on 16 vCPUs (AMD EPYC).", "searches for saddles and their ends with a learned potential, and not DFT, 3 runs (85 atoms): 13 to 51 s each on one shared H100.", "relaxations with a learned potential, and not DFT, 2 runs (80 to 85 atoms): 10 to 17 s each on one shared H100.", "checks of the proposed structures with the learned potential PET-MAD and D3(BJ), 2 runs (85 atoms): 35 to 60 s each on 8 vCPUs (AMD EPYC).", "r²SCAN+rVV10 relaxation in our DFT code, with the learned potential PET-MAD choosing the steps, 8 runs (72 to 85 atoms): 35 to 188 s each on 16 vCPUs (AMD EPYC, Intel Xeon).", "r²SCAN+rVV10 single point in our DFT code, with a search for lower electronic states, 12 runs (72 to 85 atoms): 84 to 318 s each on 16 vCPUs (AMD EPYC, Intel Xeon).", "r²SCAN+rVV10 relaxation of a molecule in our DFT code, with the learned potential PET-MAD choosing the steps, 3 runs (5 to 13 atoms): 16 to 42 s each on 8 vCPUs (AMD EPYC, Intel Xeon).", "r²SCAN+rVV10 single point of a molecule in our DFT code, with a search for lower electronic states, 5 runs (5 to 13 atoms): 21 to 51 s each on 8 vCPUs (AMD EPYC, AMD EPYC 9755, Intel Xeon).", "r²SCAN+rVV10 search for saddles and their ends in our DFT code, with the learned potential PET-MAD choosing the steps (85 atoms): 1,122 s on 16 vCPUs (AMD EPYC).", "search for the lowest product with the learned potential PET-MAD and D3(BJ) (85 atoms): 201 s on 16 vCPUs (AMD EPYC).", "rev-vdW-DF2 single point of a molecule in our DFT code, with a search for lower electronic states, 2 runs (5 to 13 atoms): 19 to 30 s each on 8 vCPUs (AMD EPYC, AMD EPYC 9755).", "RPBE single point of a molecule in our DFT code, with a search for lower electronic states, 2 runs (5 to 13 atoms): 9 to 18 s each on 8 vCPUs (AMD EPYC, AMD EPYC 9755).", "HSE06-D3(BJ) single point of a molecule in our DFT code, with a search for lower electronic states, 2 runs (5 to 13 atoms): 17 to 39 s each on 8 vCPUs (AMD EPYC, AMD EPYC 9755).", "ωB97M-V single point of a molecule in our DFT code, with a search for lower electronic states, 2 runs (5 to 13 atoms): 50 to 93 s each on 8 vCPUs (AMD EPYC, AMD EPYC 9755).", "rev-vdW-DF2 single point in our DFT code, with a search for lower electronic states (72 atoms): 56 s on 16 vCPUs (AMD EPYC).", "RPBE single point in our DFT code, with a search for lower electronic states (72 atoms): 53 s on 16 vCPUs (AMD EPYC).", "HSE06-D3(BJ) single point in our DFT code, with a search for lower electronic states (72 atoms): 20 s on one H200.", "ωB97M-V single point in our DFT code, with a search for lower electronic states (72 atoms): 49 s on one H200.", "rev-vdW-DF2 single points on 4 structures in our DFT code, with a search for lower electronic states (85 atoms): 748 s on 16 vCPUs (Intel Xeon).", "RPBE single points on 4 structures in our DFT code, with a search for lower electronic states (85 atoms): 423 s on 16 vCPUs (Intel Xeon).", "HSE06-D3(BJ) single points on 4 structures in our DFT code, with a search for lower electronic states (85 atoms): 104 s on one H100.", "ωB97M-V single points on 4 structures in our DFT code, with a search for lower electronic states (85 atoms): 233 s on one H100.", "r²SCAN+rVV10 single points on 4 structures in our DFT code, with a search for lower electronic states (85 atoms): 1,533 s on 16 vCPUs (AMD EPYC).", "r²SCAN+rVV10 force constants by finite differences in our DFT code, 5 runs (72 to 85 atoms): 253 to 4,564 s each on 16 vCPUs (AMD EPYC, Intel Xeon, Intel Xeon Platinum 8259CL).", "r²SCAN+rVV10 force constants by finite differences in our DFT code, 2 runs (5 to 13 atoms): 141 to 418 s each on 8 vCPUs (AMD EPYC, AMD EPYC 9755).", "single points of a molecule or a capped cluster in HSE06-D3(BJ), ωB97M-V, r²SCAN+rVV10, in a triple-zeta basis, in our DFT code, 7 runs (5 to 27 atoms): 2 to 53 s each on 8 vCPUs (AMD EPYC 9755, Intel Xeon).", "CCSD(T) of a molecule or a capped cluster in a triple-zeta basis, with MP2 in a quadruple-zeta one, in our DFT code (14 atoms): 41 s on 16 vCPUs (AMD EPYC 9755).", "CCSD(T) of a molecule or a capped cluster in a triple-zeta basis, with MP2 in a quadruple-zeta one, in our DFT code, 2 runs (5 to 13 atoms): 4 to 46 s each on 8 vCPUs (AMD EPYC 9755, Intel Xeon).", "CCSD(T) of a molecule or a capped cluster in a triple-zeta basis, with MP2 in a quadruple-zeta one, in our DFT code, 4 runs (22 to 27 atoms): 120 to 499 s each on 32 vCPUs (AMD EPYC)."]}